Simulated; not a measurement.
{"formula": "MgZnTe2", "space_group": "R3m", "property": "phonon spectrum", "method": {"name": "harmonic phonons by finite displacements in r²SCAN+rVV10", "program": "The DFT code for the forces and phonopy 4.13 for the interpolation, with our own scripts for the force constants and sums", "known_error": "In our tests of r²SCAN on insulators without moments, the highest optical frequency at Γ, without any longitudinal shift, was typically 1.3% from the measured one (91 crystals) and the entropy at 298 K 1.2% (62), with nine in ten within about 6 and 4%, but one soft polar mode was 30% too low."}, "notes": ["The force constants are from frozen waves at 8 distinct wavevectors, on a superlattice that is at least 17 Å across.", "The LO–TO splitting is from Born charges and ε∞ found by perturbation theory with r²SCAN.", "The optical frequencies at Γ are without the shift of the longitudinal modes.", "The sums over the modes are given whether or not the crystal survives to each temperature, and leave out anharmonicity and thermal expansion.", "An instability between the calculated wavevectors could be missed, as could a weak one to a uniform strain.", "The Debye temperature is that of a Debye spectrum with the same mean frequency, and can lie far from the usual one, which rests on the sound waves.", "The dispersion's lines are in the reciprocal axes of the conventional cell, and run from Γ up to the wave that doubles the primitive cell. A point with * is interpolated, which is least sure for the lowest branches, and can make a real mode imaginary. At ζ = 0 the longitudinal modes have their shift for that direction.", "Wavevectors q are in the reciprocal axes of the conventional cell.", "The values leave out spin–orbit coupling.", "The remaining notes are on the crystal's structure and ground state.", "The gap in r²SCAN+rVV10 is typically 20 to 30% too narrow, by our tests.", "With spin–orbit coupling a gap in r²SCAN+rVV10 is usually too narrow, so it needn't be nearer the real one than the gap without."], "caution": "The crystal's structure or ground state is in some doubt; see the notes after the results.", "values": {"has_imaginary_modes": false, "highest_frequency_cm-1": 296, "optical_frequencies_at_gamma_cm-1": [40, 40, 130, 160, 160, 175, 260, 260, 270], "highest_longitudinal_frequency_at_gamma_cm-1": 296, "frequencies_at_zone_boundary_cm-1": {"q = (0, 0, 3/2)": [27, 27, 37, 37, 79, 99, 159, 159, 192, 259, 259, 295], "q = (0, 1/2, 1)": [40, 41, 54, 56, 128, 133, 156, 162, 171, 259, 259, 289], "q = (1/2, 0, 1/2)": [48, 54, 64, 78, 116, 122, 155, 159, 174, 256, 257, 282]}, "dispersion_cm-1": {"(ζ, 0, 0)": {"ζ = 0": [0, 0, 0, 40, 40, 130, 160, 175, 175, 260, 270, 282], "ζ = 3/8*": [44, 51, 54, 76, 105, 125, 155, 164, 173, 257, 258, 283], "ζ = 3/4": [43, 46, 49, 70, 89, 110, 156, 163, 182, 257, 259, 286], "ζ = 9/8*": [25, 41, 44, 50, 68, 109, 158, 164, 185, 259, 266, 286], "ζ = 3/2": [40, 41, 54, 56, 128, 133, 156, 162, 171, 259, 259, 289]}, "(ζ, ζ, 0)": {"ζ = 0": [0, 0, 0, 40, 40, 130, 160, 175, 175, 260, 270, 282], "ζ = 1/6*": [35, 53, 60, 74, 83, 122, 158, 168, 172, 257, 261, 280], "ζ = 1/4": [47, 65, 72, 77, 107, 123, 155, 161, 170, 256, 262, 273], "ζ = 1/3*": [52, 61, 72, 78, 120, 121, 155, 160, 169, 256, 263, 272], "ζ = 1/2": [40, 41, 54, 56, 128, 133, 156, 162, 171, 259, 259, 289]}, "(0, 0, ζ)": {"ζ = 0": [0, 0, 0, 40, 40, 130, 160, 160, 188, 260, 260, 296], "ζ = 3/8*": [8, 8, 24, 40, 40, 127, 160, 160, 189, 260, 260, 296], "ζ = 3/4*": [17, 17, 40, 40, 47, 119, 160, 160, 191, 260, 260, 295], "ζ = 9/8*": [24, 24, 38, 38, 67, 107, 159, 159, 192, 259, 259, 295], "ζ = 3/2": [27, 27, 37, 37, 79, 99, 159, 159, 192, 259, 259, 295]}}, "density_of_states": {"bin_width_cm-1": 20, "percent_of_modes": [0, 4, 18, 12, 2, 7, 7, 10, 14, 1, 0, 0, 11, 8, 6]}, "mean_frequency_cm-1": 144, "mean_frequency_by_element_cm-1": {"Mg": 241, "Zn": 129, "Te": 104}, "debye_temperature_of_the_mean_frequency_K": 277, "widest_gap_cm-1": 63, "branch_groups": [{"branches": 6, "range_cm-1": [0, 133], "kinetic_energy_percent": {"Te": 76, "Zn": 18}}, {"branches": 3, "range_cm-1": [154, 192], "kinetic_energy_percent": {"Zn": 64, "Te": 36}}, {"branches": 3, "range_cm-1": [255, 296], "kinetic_energy_percent": {"Mg": 87, "Te": 12}}], "zero_point_energy_meV_per_atom": 26.9, "vibrational_free_energy_meV_per_atom": {"50 K": 26, "100 K": 19, "200 K": -5, "298 K": -41, "600 K": -194, "1000 K": -457}, "vibrational_entropy_J_per_K_mol_atoms": {"50 K": 6.9, "100 K": 16.4, "200 K": 30.3, "298 K": 39.6, "600 K": 56.5, "1000 K": 69.2}, "isochoric_heat_capacity_J_per_K_mol_atoms": {"50 K": 10.1, "100 K": 17.3, "200 K": 22.3, "298 K": 23.7, "600 K": 24.6, "1000 K": 24.8}, "isochoric_specific_heat_at_298_K_J_per_g_K": 0.275, "mean_on_site_force_constant_N_per_m": {"Mg": 90, "Zn": 75, "Te": 108}, "rms_displacement_along_one_axis_at_298_K_Å": {"Mg": 0.137, "Zn": 0.133, "Te": 0.12}, "rms_displacement_along_one_axis_at_0_K_Å": {"Mg": 0.062, "Zn": 0.052, "Te": 0.042}, "rms_displacement_by_axis_at_298_K_Å": {"Mg": {"c": 0.132, "perpendicular to c": 0.14}, "Zn": {"c": 0.135, "perpendicular to c": 0.133}, "Te": {"c": 0.118, "perpendicular to c": 0.121}}}, "structure": {"cell": {"a": 4.413, "c": 21.85}, "sites": [["Mg", "3a", 0, 0, 0], ["Zn", "3a", 0, 0, 0.4994], ["Te", "3a", 0, 0, 0.1277], ["Te", "3a", 0, 0, 0.6202]], "relaxed_in": "r²SCAN+rVV10", "starting_structure": "a calculated one from the Alexandria database"}, "ground_state": {"method": "r²SCAN+rVV10", "program": "dft", "energy_above_hull_meV_per_atom": 24, "magnetic_order": "none"}, "notes_on_the_results": {"notes": ["The zone's boundary is listed only where a wave doubles the cell. The softest mode there has 68% of its kinetic energy on Te and 29% on Zn, and moves the atoms mostly perpendicular to c.", "The remaining notes are on the crystal's structure and ground state.", "Another structure of this formula, one from Alexandria in space group I-42d, lies 9 meV per atom below the crystal."]}, "run_times": {"this_property": ["r²SCAN+rVV10 single point, 9 runs (4 atoms, 256 k-points): 12 to 28 s each on 4 vCPUs, summing to 3.5 min.", "r²SCAN+rVV10 single point, 49 runs: from 10 s (8 atoms, 128 k-points) to 27 s (16 atoms, 64 k-points) on 16 vCPUs (AMD EPYC), summing to 15 min.", "r²SCAN DFPT permittivity and Born charges with their ground state (4 atoms, 108 k-points, 500-point k-mesh for the density and further k-points of its own for the field's response): 87 s on 4 vCPUs (AMD EPYC).", "phonopy, phonon spectrum and thermal properties from given force constants (4 atoms): 1 s on 4 vCPUs (AMD EPYC).", "phonopy, phonon density of states from given force constants (4 atoms): 1 s on 4 vCPUs (AMD EPYC).", "phonopy, phonon dispersion from given force constants (4 atoms): 2 s on 4 vCPUs (AMD EPYC).", "Together these used 4.4 vCPU-hours."]}}